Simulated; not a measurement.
{"material": "amorphous SiO₂/largely crystalline HfO₂ with an oxide layer of 50% Ge and 50% Lu", "family": "dipole layers between amorphous silica and largely crystalline hafnia", "design": {"dopant": "Ge", "codopant": "Lu", "share": 50}, "added_cations_1e14_per_cm2": {"Ge": 3.63, "Lu": 3.63}, "method": "Learned potentials made this structure. NEP89 quenched the two films, and PET-MAD relaxed them, and then, with every mass set to 25 u, melted the middle of the stack at 5000 K, held it at 3200 K for 4.5 ps, cooled it to 1400 K in 9 ps and then to 100 K, and relaxed it. r²SCAN at 500 eV (PAW, Γ point, dipole correction) then relaxed it for up to 12 steps, towards 0.12 eV/Å. Atoms tagged 0 stayed where the potentials put them, and those tagged 2 moved as one body. The undoped stacks' and crystalline oxides' values were calculated beforehand in the DFT code, with the same PAW files. A threshold shift is the vacuum step of a blank, which is the same stack with a layer of HfO₂, less this stack's.", "check_against_measurements": "This method missed its check: for six elements, differences between mean shifts were 0.32 V off, where 0.25 was allowed and predicting no change gives 0.44. That supports a large change's direction, and not its size. The other quantities are unchecked. No measured shift was compared for Ge. No measured shift was compared for Lu.", "limits": "There is no silicon channel, gate metal or fixed charge, and the layer was put at the interface by hand. The potentials have no explicit long-range electrostatics. PET-MAD's energies favour large dipoles more than r²SCAN's do, so it probably exaggerates differences between layers. The slab's free faces can set its gap. The melt's height is fixed by an assumed volume for each oxide, which the added thickness mostly repeats.", "note": "This is one small glass. Its step scatters from glass to glass by 0.6 to 1.2 V, depending on the layer, so only the mean of many is a prediction. A state's shares are as the DFT code divides it among the atoms, and another division would give other shares.", "zero_of_the_shifts": "The blank only adds HfO₂ to HfO₂, which should shift nothing, yet its vacuum step lies 0.26 ± 0.05 V from that of the stack with no layer, for an unknown cause. So the zero of these shifts is unsure by about that much, and those from the blank were mostly more negative than the measured ones. This layer's mean shift is negative from the blank and positive from the stack with no layer, so the calculation doesn't show which way it moves a threshold.", "threshold_shift_of_all_cells_V": {"mean": -0.124, "standard_error": 0.075, "cells": 124, "mean_from_the_stack_with_no_layer": 0.142}, "r2SCAN": {"vacuum_step_hafnia_less_silica_eV": -1.128, "slab_gap_eV": 4.22, "highest_filled_state_shares": {"Si": 0.0, "O": 0.95, "Hf": 0.04, "Lu": 0.0, "Ge": 0.0}, "lowest_empty_state_shares": {"Si": 0.03, "O": 0.58, "Hf": 0.19, "Lu": 0.13, "Ge": 0.07}, "threshold_shift_V": -0.473, "largest_force_left_eV_per_angstrom": 0.056, "dopants": {"Ge": {"effective_coordination_number": 4.36, "oxygen_bond_angstrom": 1.781, "share_of_its_oxygens_on_Si": 0.24, "share_of_its_oxygens_on_Hf": 0.71}, "Lu": {"effective_coordination_number": 4.95, "oxygen_bond_angstrom": 2.186, "share_of_its_oxygens_on_Si": 0.6, "share_of_its_oxygens_on_Hf": 0.27}}, "Si_O_Si_bridges": 42, "oxygens_on_one_Si": 12, "O_O_bonds": 0}, "structure_from_the_learned_potentials": {"cell_angstrom": [10.5, 10.5, 29.0], "elements": "Si Si Si Si O Si O O O O O O O O Si O Si O O O O Si Si O Si O Si Si O Si O Si O O Si O O Si Si O Si O O O Si O Si O O O O O O O O Si O O O Si O O O O O O Si O O O Si O O O O Hf Hf Hf O O Hf O Hf O Hf O O Hf O O Hf Hf O O Hf Hf O O Hf Hf O O O O Hf O O Hf O Hf O O Hf O O O O O O O Hf O O O O Hf Hf O O O O O Hf Hf O O O O O O O O Hf Hf Lu O Lu O O Lu O O O Ge O O Ge O O O O Ge Lu Ge O O", "tags": "1011010101001010100110011001000000101001000111001101111100101101010111101222222221111221111221211111112211122121212122121112112122111222121222221111111111111111111111", "positions_angstrom": [[5.416, 9.974, 12.917], [0.029, 0.477, 6.218], [1.102, 1.917, 12.498], [1.268, 0.945, 9.76], [0.359, 4.674, 5.579], [6.08, 2.206, 11.7], [9.82, 3.483, 7.601], [7.347, 1.292, 11.283], [0.684, 6.24, 7.789], [8.375, 1.028, 14.782], [0.181, 1.954, 5.567], [3.672, 9.9, 7.87], [0.089, 7.003, 10.396], [10.15, 7.222, 5.59], [4.607, 3.847, 9.509], [7.643, 7.976, 5.668], [10.386, 5.921, 9.192], [6.54, 6.491, 7.466], [8.519, 3.264, 5.298], [5.829, 10.409, 9.495], [5.552, 1.871, 15.636], [5.299, 6.483, 8.478], [2.772, 0.63, 7.269], [0.502, 0.854, 13.542], [7.091, 10.353, 10.545], [7.267, 3.893, 7.52], [9.726, 9.904, 8.739], [9.486, 4.447, 15.496], [4.418, 3.445, 7.97], [9.18, 8.419, 6.095], [9.658, 9.838, 5.419], [4.358, 3.107, 6.399], [4.987, 6.878, 5.387], [2.139, 1.494, 8.497], [10.069, 3.236, 10.48], [1.559, 10.446, 6.427], [1.563, 8.369, 12.069], [0.732, 6.16, 6.159], [6.57, 6.749, 5.878], [5.201, 7.973, 9.079], [3.713, 6.039, 6.05], [9.44, 8.628, 7.714], [3.912, 6.239, 7.654], [5.533, 2.774, 10.31], [4.541, 9.435, 9.183], [3.986, 9.11, 12.95], [8.556, 4.02, 8.475], [9.779, 0.637, 7.663], [2.224, 2.873, 13.173], [1.104, 5.788, 12.671], [2.232, 6.563, 5.657], [10.476, 1.881, 9.754], [5.412, 5.294, 9.569], [6.507, 9.462, 11.82], [8.523, 3.39, 9.971], [0.472, 7.14, 12.016], [7.074, 5.351, 5.227], [8.817, 5.601, 8.798], [0.397, 4.541, 9.956], [9.993, 3.36, 5.99], [3.675, 6.943, 11.439], [1.839, 1.119, 11.272], [3.708, 4.437, 5.702], [0.662, 9.939, 9.498], [3.584, 1.677, 6.31], [10.413, 2.96, 12.03], [7.146, 3.866, 5.896], [3.213, 3.895, 10.25], [3.488, 9.422, 10.428], [8.47, 9.933, 9.804], [3.142, 8.414, 11.672], [5.812, 2.971, 5.666], [4.544, 7.93, 19.633], [0.77, 6.729, 23.72], [7.774, 6.729, 23.713], [4.273, 0.11, 22.242], [6.022, 2.775, 23.343], [7.773, 0.112, 22.244], [6.023, 4.245, 21.95], [9.525, 6.774, 21.757], [9.522, 2.774, 23.349], [9.785, 8.742, 18.154], [8.137, 7.854, 17.447], [7.499, 0.425, 20.053], [4.182, 8.762, 15.449], [6.024, 6.773, 21.757], [9.523, 4.246, 21.959], [5.615, 9.596, 18.88], [1.558, 8.05, 18.942], [4.552, 0.302, 20.143], [7.198, 0.819, 16.377], [7.773, 5.36, 22.24], [7.769, 3.922, 23.77], [0.54, 2.595, 19.175], [0.773, 5.362, 22.245], [1.223, 9.49, 17.329], [7.078, 9.505, 17.162], [3.053, 3.029, 15.889], [2.864, 6.613, 19.524], [4.588, 2.791, 17.195], [8.496, 5.047, 14.285], [4.528, 5.541, 20.159], [2.519, 1.526, 21.76], [2.522, 9.498, 21.959], [9.425, 1.433, 19.491], [0.58, 0.215, 20.136], [6.894, 6.866, 13.254], [0.771, 0.112, 22.246], [6.024, 1.522, 21.76], [6.089, 2.018, 19.777], [2.519, 6.777, 21.762], [9.137, 6.249, 18.44], [4.273, 5.361, 22.241], [8.056, 2.977, 19.837], [4.274, 6.727, 23.715], [10.355, 3.057, 15.053], [9.522, 9.497, 21.954], [4.274, 3.92, 23.768], [6.382, 6.315, 17.876], [6.024, 9.495, 21.953], [7.846, 4.489, 18.543], [3.821, 2.655, 19.083], [4.55, 9.126, 17.262], [0.772, 1.48, 23.72], [5.369, 4.457, 16.067], [10.24, 7.301, 19.666], [2.522, 2.774, 23.345], [0.192, 0.253, 16.221], [7.771, 9.171, 23.77], [0.77, 9.172, 23.771], [8.571, 1.388, 17.667], [3.867, 4.727, 13.721], [2.17, 1.567, 19.561], [2.521, 8.025, 23.347], [4.273, 9.169, 23.769], [0.773, 3.922, 23.773], [0.98, 5.792, 20.062], [7.773, 1.48, 23.719], [5.746, 1.096, 18.006], [4.272, 1.478, 23.714], [2.523, 4.247, 21.956], [9.522, 1.526, 21.763], [6.023, 8.023, 23.343], [9.522, 8.024, 23.343], [1.8, 4.377, 14.798], [6.062, 3.322, 12.871], [4.245, 2.561, 14.063], [4.942, 6.923, 15.417], [2.258, 8.748, 15.815], [5.972, 5.201, 14.021], [8.506, 4.118, 16.711], [9.654, 7.548, 12.87], [5.054, 1.062, 12.486], [8.469, 6.856, 13.938], [7.076, 8.157, 19.406], [3.404, 5.934, 17.668], [5.98, 6.756, 19.901], [0.235, 5.428, 15.686], [5.69, 9.896, 14.506], [7.383, 5.608, 20.182], [6.049, 3.647, 18.426], [10.072, 1.256, 14.98], [2.904, 5.096, 11.849], [4.95, 5.942, 16.892], [2.372, 0.385, 18.014], [8.494, 7.516, 15.555]]}, "structure_after_r2SCAN": {"cell_angstrom": [10.5, 10.5, 29.0], "elements": "Si Si Si Si O Si O O O O O O O O Si O Si O O O O Si Si O Si O Si Si O Si O Si O O Si O O Si Si O Si O O O Si O Si O O O O O O O O Si O O O Si O O O O O O Si O O O Si O O O O Hf Hf Hf O O Hf O Hf O Hf O O Hf O O Hf Hf O O Hf Hf O O Hf Hf O O O O Hf O O Hf O Hf O O Hf O O O O O O O Hf O O O O Hf Hf O O O O O Hf Hf O O O O O O O O Hf Hf Lu O Lu O O Lu O O O Ge O O Ge O O O O Ge Lu Ge O O", "tags": "1011010101001010100110011001000000101001000111001101111100101101010111101222222221111221111221211111112211122121212122121112112122111222121222221111111111111111111111", "positions_angstrom": [[5.427, 10.134, 12.843], [0.029, 0.477, 6.218], [1.183, 2.039, 12.481], [1.269, 0.964, 9.766], [0.359, 4.674, 5.579], [6.175, 2.298, 11.61], [9.82, 3.483, 7.601], [7.414, 1.33, 11.235], [0.684, 6.24, 7.789], [8.523, 1.269, 14.686], [0.181, 1.954, 5.567], [3.672, 9.9, 7.87], [0.122, 7.05, 10.352], [10.15, 7.222, 5.59], [4.648, 3.844, 9.492], [7.643, 7.976, 5.668], [10.384, 5.937, 9.187], [6.54, 6.491, 7.466], [8.519, 3.264, 5.298], [5.89, 10.434, 9.411], [5.713, 2.226, 15.485], [5.299, 6.483, 8.478], [2.772, 0.63, 7.269], [0.691, 1.028, 13.626], [7.114, 10.398, 10.502], [7.267, 3.893, 7.52], [9.726, 9.904, 8.739], [9.608, 4.755, 15.379], [4.418, 3.445, 7.97], [9.18, 8.419, 6.095], [9.658, 9.838, 5.419], [4.358, 3.107, 6.399], [4.987, 6.878, 5.387], [2.139, 1.494, 8.497], [10.081, 3.256, 10.476], [1.559, 10.446, 6.427], [1.609, 8.501, 11.982], [0.732, 6.16, 6.159], [6.57, 6.749, 5.878], [5.202, 7.985, 9.059], [3.713, 6.039, 6.05], [9.44, 8.628, 7.714], [3.912, 6.239, 7.654], [5.65, 2.787, 10.187], [4.589, 9.466, 9.152], [4.006, 9.267, 12.915], [8.556, 4.02, 8.475], [9.779, 0.637, 7.663], [2.286, 3.072, 13.066], [1.165, 5.941, 12.635], [2.232, 6.563, 5.657], [10.478, 1.902, 9.746], [5.414, 5.308, 9.575], [6.493, 9.544, 11.773], [8.534, 3.412, 9.978], [0.52, 7.275, 11.956], [7.074, 5.351, 5.227], [8.817, 5.601, 8.798], [0.408, 4.566, 9.955], [9.993, 3.36, 5.99], [3.737, 7.069, 11.407], [1.857, 1.176, 11.266], [3.708, 4.437, 5.702], [0.663, 9.959, 9.499], [3.584, 1.677, 6.31], [10.42, 2.99, 12.024], [7.146, 3.866, 5.896], [3.28, 3.85, 10.275], [3.56, 9.535, 10.407], [8.491, 9.926, 9.805], [3.192, 8.534, 11.64], [5.812, 2.971, 5.666], [4.665, 8.286, 19.519], [0.929, 7.115, 23.576], [7.933, 7.115, 23.568], [4.432, 0.496, 22.098], [6.181, 3.161, 23.198], [7.932, 0.498, 22.1], [6.182, 4.631, 21.806], [9.684, 7.16, 21.613], [9.681, 3.16, 23.205], [9.908, 9.086, 18.047], [8.256, 8.198, 17.338], [7.67, 0.782, 19.918], [4.214, 9.036, 15.348], [6.183, 7.159, 21.613], [9.682, 4.632, 21.814], [5.725, 9.93, 18.745], [1.702, 8.394, 18.827], [4.714, 0.678, 20.012], [7.305, 1.158, 16.26], [7.932, 5.746, 22.095], [7.928, 4.308, 23.626], [0.698, 2.947, 18.986], [0.932, 5.748, 22.101], [1.372, 9.863, 17.297], [7.215, 9.852, 17.051], [3.185, 3.268, 15.768], [2.994, 6.948, 19.389], [4.728, 3.113, 17.074], [8.62, 5.312, 14.156], [4.677, 5.896, 20.016], [2.678, 1.912, 21.616], [2.681, 9.884, 21.814], [9.588, 1.8, 19.33], [0.735, 0.571, 19.973], [6.942, 7.086, 13.157], [0.93, 0.498, 22.101], [6.184, 1.908, 21.615], [6.278, 2.347, 19.63], [2.678, 7.162, 21.617], [9.274, 6.597, 18.315], [4.432, 5.747, 22.097], [8.243, 3.341, 19.728], [4.433, 7.113, 23.571], [10.456, 3.351, 14.955], [9.681, 9.883, 21.809], [4.432, 4.306, 23.624], [6.491, 6.673, 17.732], [6.182, 9.88, 21.809], [7.996, 4.827, 18.431], [3.942, 3.046, 18.94], [4.68, 9.393, 17.135], [0.931, 1.866, 23.576], [5.488, 4.78, 15.96], [10.372, 7.65, 19.53], [2.682, 3.16, 23.201], [0.302, 0.713, 16.335], [7.93, 9.557, 23.626], [0.928, 9.558, 23.627], [8.621, 1.813, 17.548], [3.978, 4.89, 13.577], [2.333, 1.938, 19.417], [2.68, 8.411, 23.202], [4.432, 9.555, 23.625], [0.932, 4.308, 23.628], [1.121, 6.143, 19.933], [7.932, 1.866, 23.575], [5.838, 1.42, 17.867], [4.431, 1.864, 23.57], [2.682, 4.633, 21.812], [9.681, 1.911, 21.619], [6.182, 8.409, 23.198], [9.681, 8.41, 23.199], [1.908, 4.618, 14.712], [6.166, 3.457, 12.732], [4.324, 2.733, 13.938], [4.954, 7.196, 15.252], [2.297, 9.124, 15.729], [6.064, 5.378, 13.89], [8.622, 4.467, 16.59], [9.714, 7.76, 12.774], [5.084, 1.206, 12.365], [8.513, 7.114, 13.847], [7.204, 8.508, 19.27], [3.523, 6.255, 17.542], [6.112, 7.108, 19.758], [0.365, 5.72, 15.579], [5.705, 10.183, 14.427], [7.521, 5.97, 20.04], [6.214, 3.966, 18.297], [10.194, 1.553, 14.978], [2.937, 5.208, 11.747], [5.064, 6.279, 16.754], [2.607, 0.728, 17.909], [8.548, 7.804, 15.44]]}, "run_times": ["melt and quench of 2 cells with the learned potential PET-MAD, 64 runs (166 atoms): 2,081 to 5,269 s each on 4 vCPUs (AMD EPYC, Intel Xeon).", "r²SCAN relaxation, 128 runs (166 atoms): 111 to 739 s each on 16 vCPUs (AMD EPYC, Intel Xeon).", "HSE06 single point, 4 runs (166 atoms): 415 to 2,049 s each on 16 vCPUs (AMD EPYC, Intel Xeon)."]}